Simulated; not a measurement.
{"formula": "HgGa4Sb4Te", "space_group": "R3m", "property": "band gap under pressure", "method": {"name": "r²SCAN+rVV10, from cells of slightly less and more volume with the shape and atoms relaxed, at 0 K", "program": "dft", "known_error": "In our tests of r²SCAN on nine mostly stiff crystals without moments, the gap's dE/d ln V was on average 1.0 eV from the measured one and its dE/dP 7 meV per GPa, though a soft crystal's error per GPa can be many times that."}, "notes": ["The remaining notes are on the crystal's structure and ground state.", "Without spin–orbit coupling, a narrow gap in r²SCAN+rVV10 of a compound of Sb, Te, Hg or Tl can be too wide as well as too narrow.", "With spin–orbit coupling a gap in r²SCAN+rVV10 is usually too narrow, so it needn't be nearer the real one than the gap without."], "caution": "Some of these results are doubtful; see the notes after them.", "values": {"gap_slope_with_pressure_meV_per_GPa": 120, "gap_slope_with_log_volume_eV": -6.36, "least_direct_gap_slope_with_log_volume_eV": -6.36, "hydrostatic_bulk_modulus_GPa": 52.9}, "structure": {"cell": {"a": 4.352, "c": 54.059}, "sites": [["Hg", "3a", 0, 0, 0], ["Ga", "3a", 0, 0, 0.196], ["Ga", "3a", 0, 0, 0.3993], ["Ga", "3a", 0, 0, 0.594], ["Ga", "3a", 0, 0, 0.7976], ["Sb", "3a", 0, 0, 0.0502], ["Sb", "3a", 0, 0, 0.245], ["Sb", "3a", 0, 0, 0.4483], ["Sb", "3a", 0, 0, 0.8466], ["Te", "3a", 0, 0, 0.6425]], "relaxed_in": "r²SCAN+rVV10", "starting_structure": "a calculated one, made by putting other elements into a structure from the Materials Project or the Crystallography Open Database and relaxing it with the learned potential PET-OMat"}, "ground_state": {"method": "r²SCAN+rVV10", "program": "dft", "energy_above_hull_meV_per_atom": 15, "band_gap_eV": 0.21, "band_gap_with_spin_orbit_eV": 0.0, "magnetic_order": "none"}, "notes_on_the_results": {"notes": ["With 1% less and more volume (steps of 0.01 in ln V), and the shape and atoms relaxed, the pressure changes by +0.54 and −0.52 GPa, which is a bulk modulus of 52.9 GPa. Each 1% of volume changes a by 0.35% and c by 0.30%.", "The r²SCAN+rVV10 gap changes by +64 meV when squeezed and by −63 meV when stretched, so dE/d ln V is −6.36 eV and dE/dP is 120.3 meV per GPa.", "The gap stays direct, so the least direct gap has nearly the same slope.", "Spin–orbit coupling closes the gap in r²SCAN+rVV10, so these values, which leave it out, may be far off."]}, "run_times": {"this_property": ["r²SCAN+rVV10 relaxation in a fixed cell, 5 runs (10 atoms, 169 k-points): from 8 s (1 step) to 14 s (4 steps) on 16 vCPUs (AMD EPYC), summing to 57 s.", "r²SCAN+rVV10 single point with band energies, 3 runs (10 atoms, 100 k-points, bands at 55 k-points): 10 to 16 s each on 16 vCPUs (AMD EPYC), summing to 36 s.", "Together these used 25 vCPU-minutes."]}}